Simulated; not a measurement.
{"step": "BN* → B* + N*", "face": "CoSi(100)", "about": "Part of a survey of atoms and small clusters of C, B, Si and P, some with N or O, which a precursor or co-reactant might leave in the thermal atomic layer deposition of CoSi on itself. The slab was cut from the crystal at rev-vdW-DF2's lattice (a = 4.419 Å), and is 7.5 Å thick, with its lowest 50% of atoms held and Co and Si outermost. In rev-vdW-DF2 it had the lowest surface energy, by only 1 to 3%, of 29 endings of 6 low-index faces that aren't polar, each in its smallest cell, at chemical potentials midway between those of the film's equilibria with its two neighbouring solids. In rev-vdW-DF2's tests of this slab with Cl, CO and an adatom, a finer k-mesh than the energies' moved an energy of adsorption by up to 0.008 eV (0.5%), a wider cell (where the site was the same) by 0.005 eV (0.3%), and more held layers by 0.01 eV (0.7%), where the percentages are of those energies' mean size. The clean slab has no moment in rev-vdW-DF2, but r²SCAN+rVV10 has a magnetic state that is 20 meV an atom lower, which isn't used.", "method": "Plane-wave PAW DFT in our DFT code. rev-vdW-DF2 made the structures and vibrations, from starts that learned potentials proposed, and r²SCAN+rVV10, optB88-vdW and RPBE are single points on those structures. optB88-vdW is close kin to rev-vdW-DF2, so their agreement shows little, and RPBE has no dispersion, so it binds large fragments too weakly. A star marks what is adsorbed. Each fragment is alone in its cell on a clean face, where a film that grows is crowded and rough. Energies are electronic, with no zero-point energy unless they say so. The slab is Co48Si48, with its lowest 48 atoms held, in a cell of 1.17 nm² by 22.5 Å, with a dipole correction. Its k-mesh is 2×2 shifted for structures and 3×3 for energies, which are extrapolated from a Gaussian smearing of 0.2 eV. Each energy had a search for lower electronic states. rev-vdW-DF2's also tested for a magnet, and the other methods have spin only where it found one. Wavenumbers are with the slab held still, so by the reduced mass the stretch of a bond to one of its atoms is too low, by up to about half where that atom is much the lighter. Reactants and products are each at their lowest found, and apart, from runs that aren't among those timed here. Atoms count as bonded within 1.22 times the sum of their covalent radii plus 0.1 Å, and hollows of different stacking aren't told apart.", "search": "The learned potential PET-MAD began 18 scans and 40 guesses with the bonds half made, and refined the lowest, which it also tried at 24 other places. Another learned potential climbed from 32 copies of the lowest tops. DFT tried 4 of the lowest paths, and a lower one may exist. Moves between sites and conformers are taken to be faster than the step. One calculator jumped between all these structures, which is the likely cause of any warning on its trajectory's energy.", "known_errors": ["Against 15 barriers of small molecules on Ru, Rh, Ir and NiAl, derived from measurements (three are those of functionals that match molecular beams, one of them RPBE), the mean absolute error was 0.41 eV (46% of the mean size) in rev-vdW-DF2, 0.50 (55%) in r²SCAN+rVV10, 0.35 (39%) in optB88-vdW and 0.16 (18%) in RPBE. On average rev-vdW-DF2 put the 7 from the gas 0.56 eV (77%) too low, the 5 splittings on the surface 0.29 eV (31%) too low and the 3 recombinations 0.28 eV (22%) too high. In rev-vdW-DF2, 29 differences between them of over 0.2 eV (0.87 on average) were 58% off, and 86% had the right sign. So rev-vdW-DF2 missed our pass mark (0.2 eV and 25%, with differences under 50% off and 85% right in sign). RPBE met it. Trends between faces are barely tested. No measured case had a halogen, a precursor or a large ligand, or was on Mo or a silicide.", "No measured case had B, Si, P, a bare cluster or a C–C scission, and the error in an energy of formation grows with each atom.", "A random 162 steps were searched again on PET-MAD alone, about three times as hard and from another seed. In rev-vdW-DF2 its top was over 0.1 eV lower (about 14% of a typical barrier) in 24, and that much higher in 11. Only 10 of the lower ones were converged saddles that lead to the products, and those were at most 0.5 eV lower.", "As a test of the program alone, VASP made r²SCAN+rVV10 single points on the same structures for 1099 steps of smaller fragments without spin. Its barriers differed from our DFT code's by a mean 0.004 eV (0.6% of their mean size), and by at most 0.03."], "outcome": "The top is a saddle that was converged on DFT's forces, with a negative curvature along its mode. DFT relaxations from its two sides gave the structures before and after it. Those could stop at 0.05 eV/Å, so either may be a shelf and no true minimum.", "top_above_the_reactants_eV": {"rev-vdW-DF2": 1.76, "r²SCAN+rVV10": 1.78, "optB88-vdW": 1.79, "RPBE": 1.83, "range": "0.07 eV, 4% of their mean size (0.03 eV without RPBE)"}, "reaction_energy_eV": {"rev-vdW-DF2": 1.37, "r²SCAN+rVV10": 1.27, "optB88-vdW": 1.34, "RPBE": 1.48, "range": "0.21 eV, 15% of their mean size (0.10 eV without RPBE)", "signs": "agree"}, "rates": {"about": "By transition-state theory, at kT/h over the highest in free energy of the top and the two sides, with no tunnelling, diffusion or count of equivalent paths. Where two fragments meet, a constant is per site, and is to be multiplied by both coverages. The adsorbate's atoms vibrate harmonically on a rigid slab, with imaginary modes and those under 50 cm⁻¹ raised to that, which understates the entropy of what is loosely bound.", "°C": [200, 300, 400], "forward": {"rev-vdW-DF2_zero_point_change_to_the_top_eV": -0.04, "rev-vdW-DF2_prefactor_over_the_top_at_300_°C_per_s": "4.0e+12", "log10_rate_constant_per_s": {"rev-vdW-DF2": [-5.7, -2.5, -0.2], "r²SCAN+rVV10": [-6.0, -2.7, -0.4], "optB88-vdW": [-6.0, -2.8, -0.5], "RPBE": [-6.5, -3.2, -0.8], "range": [0.8, 0.7, 0.6], "range_without_RPBE": [0.3, 0.3, 0.3]}}, "backward": {"rev-vdW-DF2_zero_point_change_to_the_top_eV": -0.04, "rev-vdW-DF2_prefactor_over_the_top_at_300_°C_per_s": "6.4e+12", "log10_rate_constant_per_s": {"rev-vdW-DF2": [9.0, 9.7, 10.2], "r²SCAN+rVV10": [7.7, 8.7, 9.3], "optB88-vdW": [8.4, 9.2, 9.8], "RPBE": [9.4, 10.0, 10.5], "range": [1.7, 1.3, 1.2], "range_without_RPBE": [1.3, 1.0, 0.9]}}}, "in_rev-vdW-DF2": {"apart": {"BN*": "B to 2 Co and 1 Si; N to 1 Co and 1 Si", "B*": "B to 2 Co and 2 Si", "N*": "N to 1 Co and 2 Si"}, "along_the_path": {"before": {"eV_against_the_top_on_the_structures_mesh": -1.75, "parting_B1–N2_Å": 1.38, "bonded": "B to 2 Co and 1 Si; N to 1 Co and 1 Si"}, "top": {"eV_against_the_top_on_the_structures_mesh": 0.0, "parting_B1–N2_Å": 2.3, "bonded": "B to 2 Co and 2 Si; N to 1 Co and 2 Si"}, "after": {"eV_against_the_top_on_the_structures_mesh": -0.08, "parting_B1–N2_Å": 2.79, "bonded": "B to 2 Co and 2 Si; N to 1 Co and 2 Si"}}, "at_the_top": {"bonds_to_the_slab_Å": {"B1–Co(s)": [1.87, 1.9], "B1–Si(s)": [2.12, 2.19], "N2–Si(s)": [1.77, 1.87], "N2–Co(s)": [1.89]}, "bader_charge_e": -2.01, "bader_charges_e": {"B1": -0.28, "N2": -1.73}, "work_function_eV": {"clean": 4.79, "with_it": 5.04}, "d_band_centre_of_the_bonded_atoms_when_clean_eV": -1.15, "largest_move_of_a_slab_atom_Å": 0.27, "wavenumbers_cm-1": "114 344 484 495 547 579", "structure_Å": "B1 0.00 0.00 0.71; N2 1.18 1.96 0.98; Co(s) 0.92 -0.37 -0.91; Si(s) -0.11 1.90 -0.37; Si(s) -0.71 -1.89 0.04; Co(s) -1.69 0.30 -0.04; Si(s) 2.51 1.22 0.07; Co(s) 1.42 3.56 0.02"}}, "doubts": ["Some of these results are doubtful; see the notes after them."], "notes_on_the_results": {"doubts": ["N* has a moment, but r²SCAN+rVV10 would make the whole slab a magnet. So that method ran without spin, and its energy includes rev-vdW-DF2's change with spin, of -0.01 eV.", "On a rigid slab the saddle has no imaginary mode, so its lowest one is left out of the rates."]}, "run_times": ["a search for a fragment's poses with the learned potential PET-MAD (98 atoms): 189 s on 16 vCPUs (AMD EPYC).", "a search for a step's saddles with the learned potential PET-MAD (98 atoms): 493 s on 16 vCPUs (AMD EPYC).", "rev-vdW-DF2 search for a saddle and its ends in our DFT code, with the learned potential PET-MAD choosing the steps, 2 runs (98 atoms): 831 to 1,371 s each on 16 vCPUs (Intel Xeon).", "rev-vdW-DF2 relaxation of a slab in our DFT code (96 atoms): 26 s on 16 vCPUs (AMD EPYC).", "rev-vdW-DF2 single point on a slab in our DFT code, with a search for lower electronic states, 3 runs (96 to 98 atoms): 20 to 475 s each on 16 vCPUs (AMD EPYC).", "r²SCAN+rVV10 single point on a slab in our DFT code, with a search for lower electronic states, 2 runs (96 to 98 atoms): 140 to 153 s each on 16 vCPUs (AMD EPYC).", "optB88-vdW single point on a slab in our DFT code, with a search for lower electronic states, 2 runs (96 to 98 atoms): 38 to 200 s each on 16 vCPUs (AMD EPYC, Intel Xeon).", "RPBE single point on a slab in our DFT code, with a search for lower electronic states, 2 runs (96 to 98 atoms): 33 to 56 s each on 16 vCPUs (AMD EPYC, Intel Xeon).", "searches for saddles and their ends with a learned potential, and not DFT (98 atoms): 20 s on one shared H100.", "rev-vdW-DF2 force constants of an adsorbate by finite differences in our DFT code (98 atoms): 184 s on 16 vCPUs (AMD EPYC)."]}